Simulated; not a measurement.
{"formula": "LaSe2", "space_group": "P2_1/c", "property": "Seebeck coefficient against doping and temperature", "of": {"carriers": "electrons"}, "method": {"name": "Boltzmann equation at a constant relaxation time, on r²SCAN's bands with spin–orbit coupling and without rVV10", "program": "The DFT code and BoltzTraP2 26.3.1", "known_error": "In our tests on 18 doped crystals with gaps under 1 eV in r²SCAN, it missed 76 measured coefficients by 24 μV/K in the median, and nine in ten by under 100. Our checks add no k-points between the lines that a note describes, so a value can occasionally be off by several times what they show, above all where many bands cross near an edge, as in a supercell."}, "notes": ["Each mass is that of one parabolic band with as many electrons and the same conductivity or Seebeck coefficient. Those are of the electrons alone, and count the undoped crystal's own among them.", "The values without an axis are for grains of all orientations side by side. In so low a symmetry the axes are the conductivity's principal ones, which are found anew at each doping and temperature.", "While one sign of carrier conducts, the coefficient depends on how the relaxation time changes with energy, and not on its length. The second set of values has scattering in proportion to the density of states, which in doped crystals missed measurements by more, nearly always falling short, and sometimes had the wrong sign.", "The highest power factor is sought among the dopings of 10¹⁷ to 10²¹ per cm³ that give the coefficient the carriers' own sign, and leave the Fermi level within 0.5 eV of the gap.", "Doping only moves the Fermi level in the static crystal's bands, which is crude at 10²¹ per cm³. Phonon drag and polarons are left out, and whether the crystal can be so doped or so heated isn't calculated."], "caution": "Some of these results are doubtful; see the notes after them.", "values": {"net_doping_per_cm3": [1e+18, 1e+19, 1e+20, 1e+21], "seebeck_coefficient_microvolt_per_K": {"300 K": [-384, -195, -61, null], "600 K": [-149, -275, -112, null], "900 K": [128, -139, -150, null]}, "seebeck_coefficient_with_scattering_by_density_of_states_microvolt_per_K": {"300 K": [-338, -154, -40, null], "600 K": [-346, -233, -77, null], "900 K": [-164, -229, -105, null]}, "seebeck_coefficient_by_axis_microvolt_per_K": {"best conducting": {"300 K": [-383, -195, -63, null], "600 K": [null, -272, -112, null], "900 K": [235, -56, -147, null]}, "second": {"300 K": [-384, -195, -61, null], "600 K": [-175, -276, -113, null], "900 K": [105, -156, -155, null]}, "third": {"300 K": [-384, -196, -59, null], "600 K": [-445, -278, -108, null], "900 K": [-360, -309, -144, null]}}, "conductivity_over_relaxation_time_1e18_per_ohm_m_s": {"300 K": [0.067, 0.66, 6.3, null], "600 K": [0.11, 0.65, 6.2, null], "900 K": [0.74, 0.91, 6.0, null]}, "conductivity_over_relaxation_time_by_axis_1e18_per_ohm_m_s": {"best conducting": {"300 K": [0.078, 0.77, 7.5, null], "600 K": [0.15, 0.76, 7.4, null], "900 K": [1.2, 1.2, 7.1, null]}, "second": {"300 K": [0.077, 0.76, 7.3, null], "600 K": [0.12, 0.75, 7.2, null], "900 K": [0.81, 1.0, 7.0, null]}, "third": {"300 K": [0.045, 0.45, 4.2, null], "600 K": [0.056, 0.43, 4.1, null], "900 K": [0.22, 0.49, 3.9, null]}}, "undoped_seebeck_coefficient_microvolt_per_K": {"300 K": 296, "600 K": 206, "900 K": 166}, "undoped_seebeck_coefficient_with_scattering_by_density_of_states_microvolt_per_K": {"300 K": -549, "600 K": -242, "900 K": -143}, "undoped_seebeck_coefficient_by_axis_microvolt_per_K": {"best conducting": {"300 K": 526, "600 K": 339, "900 K": 266}, "second": {"300 K": null, "600 K": 173, "900 K": 144}, "third": {"300 K": null, "600 K": -482, "900 K": -363}}, "undoped_conductivity_over_relaxation_time_1e18_per_ohm_m_s": {"300 K": 0.00041, "600 K": 0.1, "900 K": 0.76}, "undoped_conductivity_over_relaxation_time_by_axis_1e18_per_ohm_m_s": {"best conducting": {"300 K": 0.00069, "600 K": 0.17, "900 K": 1.3}, "second": {"300 K": 0.00044, "600 K": 0.11, "900 K": 0.83}, "third": {"300 K": 0.00012, "600 K": 0.027, "900 K": 0.2}}, "undoped_carriers_of_each_sign_per_cm3": {"300 K": 2500000000000000.0, "600 K": 6e+17, "900 K": 4.7e+18}, "fermi_level_above_the_conduction_band_bottom_eV": {"300 K": [-0.05, 0.02, 0.17, null], "600 K": [-0.14, -0.03, 0.16, null], "900 K": [-0.15, -0.08, 0.14, null]}, "conductivity_mass_in_electron_masses": {"300 K": [0.42, 0.43, 0.45, null], "600 K": [0.44, 0.44, 0.45, null], "900 K": [0.45, 0.45, 0.47, null]}, "seebeck_mass_in_electron_masses": {"300 K": [0.42, 0.43, 0.45, null], "600 K": [0.43, 0.44, 0.44, null], "900 K": [0.44, 0.44, 0.44, null]}, "highest_power_factor_over_relaxation_time_1e10_W_per_m_K2_s": {"300 K": 2.8, "600 K": 7.9, "900 K": 14}, "doping_at_that_power_factor_per_cm3": {"300 K": 3e+19, "600 K": 7e+19, "900 K": 1e+20}, "seebeck_coefficient_at_that_power_factor_microvolt_per_K": {"300 K": -131, "600 K": -133, "900 K": -135}, "gap_of_these_bands_eV": 0.46}, "structure": {"cell": {"a": 8.585, "b": 4.262, "c": 8.516, "beta": 90.16}, "sites": [["La", "4e", 0.2236, 0.2211, 0.3727], ["Se", "4e", 0.1344, 0.7418, 0.1253], ["Se", "4e", 0.4978, 0.6762, 0.384]], "relaxed_in": "r²SCAN+rVV10", "starting_structure": "a calculated one from the Materials Project"}, "ground_state": {"method": "r²SCAN+rVV10", "program": "dft", "energy_above_hull_meV_per_atom": 0, "magnetic_order": "none"}, "notes_on_the_results": {"notes": ["The undoped crystal's own electrons and holes change the coefficient by 10 μV/K or more up to 10¹⁸ per cm³ at 600 K and up to 10¹⁹ at 900 K, and the second set's often at heavier doping and lower temperature too. Those values, of which some even have their sign reversed, hang on the gap, and on giving electrons and holes the same relaxation time. r²SCAN usually makes a gap too narrow. HSE06 gives these bands a gap of 0.66 eV.", "The bands have a gap of 0.46 eV, against a gap of 0.48 eV without spin–orbit coupling. r²SCAN puts empty f bands too low and filled ones too high, so these results would be unreliable if the narrow f bands of La lay near a band edge, which this calculation doesn't tell.", "Within 0.3 eV of their bottom, the conduction bands have minima at Γ (one valley).", "The sums count the calculated bands' states within 1.2 eV of the band edges, with BoltzTraP2's limit on the Fermi function's argument (fd._FD_XMAX) set to 60. For the second set, our script finds the mean squared velocity at each energy in bins of 0.005 meV, on up to eight randomly shifted k-meshes.", "BoltzTraP2 interpolated the bands from 1,158 k-points that symmetry leaves distinct, and misses further points near the edges by about 3 meV. The crystal's lattice planes lie up to 8.6 Å apart, so each k-point near a band edge was put on a line of 12 across the zone, at right angles to those planes. As a check, the sums were repeated with lines of half as many, and with a Fourier series that is smoother from one line to the next, each time with other random shifts. That changes the given tables of Seebeck coefficients and conductivities by 5% or less, with a coefficient's size taken as at least 86 μV/K and at most 500. Any that it changes by over 5%, or doesn't give, is null, as is an axis's coefficient wherever its conductivity is. So is any mass or power factor that rests on one, or itself changes by over 10%, or whose best doping isn't settled.", "The undoped values hang on the gap, and the coefficient above all on the assumption that electrons and holes have the same relaxation time. At 300, 600 and 900 K the two sets disagree even in its sign, so the bands alone don't settle it. At 300 K they hold only for a perfect crystal, since a real one's defects can outnumber so few carriers.", "A Seebeck coefficient is also null where the Fermi level would lie over 0.5 eV beyond the gap, which wasn't calculated.", "The remaining notes are on the crystal's structure and ground state.", "In r²SCAN+rVV10, a gap as narrow as this crystal's is often half the real one, or less."]}, "run_times": {"this_property": ["r²SCAN single point, 2 runs (12 atoms): 10 s (36 k-points) and 18 s (108 k-points) on 4 vCPUs (AMD EPYC).", "r²SCAN single point with band energies (12 atoms, 72 k-points, bands at 147 k-points): 20 s on 16 vCPUs (AMD EPYC).", "r²SCAN single point with band energies, 2 runs (12 atoms, 72 k-points): 17 s (bands at 15 k-points) and 19 s (bands at 31 k-points) on 4 vCPUs (AMD EPYC).", "r²SCAN+SOC single point with band energies, 8 runs (12 atoms, 72 k-points): from 35 s (bands at 35 k-points) to 2.0 min (bands at 229 k-points) on 16 vCPUs, summing to 11 min.", "BoltzTraP2, band interpolation and Boltzmann transport, 3 runs (12 atoms, 7 bands): from 19 s to 44 s (both of those: 1,158 irreducible k-points) on 4 vCPUs (AMD EPYC), summing to 99 s.", "BoltzTraP2, band interpolation and search for valleys (12 atoms, 7 bands, 706 irreducible k-points): 11 s on 4 vCPUs (AMD EPYC).", "Together these used 3.3 vCPU-hours."]}}